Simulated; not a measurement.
{"formula": "C5H2N2O6U", "space_group": "C2/c", "property": "one free layer's structure and bands, and the energy to peel it off the crystal", "method": {"name": "r²SCAN+rVV10, with HSE06 for the gap that is marked so", "program": "dft", "known_error": "In our tests its exfoliation energies lay within the wide scatter of measurements for three crystals and 35% under the one measurement for a fourth, the gaps of 11 monolayers were on average a fifth narrower than tunnelling spectra give on a substrate (which itself narrows them), and the ionisation energies of three dichalcogenides were within 0.15 eV of the usual values on a substrate, so that with the narrow gaps their affinities came out 0.4 to 0.6 eV too large, while wide-gap BN's ionisation energy was 1.5 eV too small. Those tests were all without HSE06."}, "notes": ["X lies along the layer's a, and Y along its b.", "The layer's other figures leave out spin–orbit coupling.", "The shortest contact between the crystal's layers is C–O.", "The layer was relaxed with about 14 Å of vacuum between its images, keeping its symmetry, and wasn't tested for distortions or unstable vibrations. Its cell is converged to about 0.3% by its stress, with any steps made between relaxations in fixed cells.", "The space group and the ground state are the bulk crystal's, as are the sizes of the errors in the later notes, though their warnings about the method hold for the layer too.", "The remaining notes are on the crystal's structure and ground state.", "Where empty 5f levels set the gap, that in r²SCAN+rVV10 can be far narrower than a hybrid functional's, and we haven't tested it against measurement.", "With spin–orbit coupling a gap in r²SCAN+rVV10 is usually too narrow, so it needn't be nearer the real one than the gap without."], "caution": "Some of these results are doubtful; see the notes after them.", "structure": {"free_layer": {"layer_group_in_its_standard_setting": "pb2_1m", "cell": {"a": 6.848, "b": 13.697, "gamma": 90.0}, "columns": ["element", "x", "y", "height_Å"], "atoms": [["U", 0.4056, 0.5008, 0.0], ["U", 0.5944, 0.0008, 0.0], ["C", 0.0071, 0.8416, 0.0], ["C", 0.0998, 0.0862, 0.0], ["C", 0.1143, 0.193, 0.0], ["C", 0.2638, 0.2611, 0.0], ["C", 0.4768, 0.2576, 0.0], ["C", 0.5232, 0.7576, 0.0], ["C", 0.7362, 0.7611, 0.0], ["C", 0.8857, 0.693, 0.0], ["C", 0.9002, 0.5862, 0.0], ["C", 0.9929, 0.3416, 0.0], ["O", 0.4051, 0.5006, -1.76], ["O", 0.5949, 0.0006, -1.76], ["O", 0.0714, 0.5518, 0.0], ["O", 0.253, 0.0353, 0.0], ["O", 0.4305, 0.6777, 0.0], ["O", 0.4397, 0.8398, 0.0], ["O", 0.5603, 0.3398, 0.0], ["O", 0.5695, 0.1777, 0.0], ["O", 0.747, 0.5353, 0.0], ["O", 0.9286, 0.0518, 0.0], ["O", 0.4051, 0.5006, 1.76], ["O", 0.5949, 0.0006, 1.76], ["N", 0.0531, 0.7469, 0.0], ["N", 0.1847, 0.3528, 0.0], ["N", 0.8153, 0.8528, 0.0], ["N", 0.9469, 0.2469, 0.0], ["H", 0.1137, 0.8992, 0.0], ["H", 0.1925, 0.7185, 0.0], ["H", 0.8075, 0.2185, 0.0], ["H", 0.8863, 0.3992, 0.0]], "relaxed_in": "r²SCAN+rVV10"}, "bulk_crystal": {"cell": {"a": 19.974, "b": 6.759, "c": 13.601, "beta": 123.8}, "sites": [["U", "8f", 0.1308, 0.0913, 0.4955], ["C", "8f", 0.0986, 0.4924, 0.1284], ["C", "8f", 0.1121, 0.387, 0.7885], ["C", "8f", 0.1204, 0.2376, 0.7266], ["C", "8f", 0.1227, 0.4038, 0.9036], ["C", "8f", 0.1343, 0.0244, 0.742], ["O", "8f", 0.0247, 0.0644, 0.4069], ["O", "8f", 0.1143, 0.4246, 0.4321], ["O", "8f", 0.1347, 0.0675, 0.3233], ["O", "8f", 0.1394, 0.2528, 0.9678], ["O", "8f", 0.1435, 0.0592, 0.1672], ["O", "8f", 0.2366, 0.1176, 0.5841], ["N", "8f", 0.0976, 0.4462, 0.2229], ["N", "8f", 0.1121, 0.3159, 0.6276], ["H", "8f", 0.0918, 0.3851, 0.0652], ["H", "8f", 0.0998, 0.3055, 0.2528]], "relaxed_in": "r²SCAN+rVV10", "starting_structure": "a measured one from the Crystallography Open Database"}}, "values": {"exfoliation_energy_meV_per_Å2": 13.2, "exfoliation_energy_meV_per_atom": 38, "layer_band_gap_eV": 2.49, "layer_gap_is_direct": null, "layer_least_direct_gap_eV": 2.57, "layer_least_direct_gap_at": "a point 0.6 of the way from Γ to X", "layer_band_gap_hse06_eV": 3.82, "layer_band_gap_with_spin_orbit_eV": 2.29, "layer_ionisation_energy_eV": 7.57, "layer_electron_affinity_eV": 5.07, "layer_magnetic_order": "none", "layer_thickness_between_outermost_nuclei_Å": 3.52, "layer_strain_when_freed_percent": {"least": 0.7, "greatest": 1.3}, "layer_spacing_in_the_crystal_Å": 4.15, "shortest_contact_between_layers_Å": 2.72}, "ground_state": {"method": "r²SCAN+rVV10", "program": "dft", "energy_above_hull_meV_per_atom": 121, "magnetic_order": "none"}, "notes_on_the_results": {"notes": ["The layer's gap comes out indirect, with its valence top at X and its conduction bottom at Γ, but by under 0.1 eV, too little for the method to settle.", "In HSE06, by the DFT code, at the same positions and without spin–orbit coupling, the layer's gap is 3.82 eV, direct or nearly so. Spin–orbit coupling, which is left out, may narrow this gap, as it does those of UO₃'s forms by 0.4 to 1.0 eV (Wei et al., 2025). Without it, HSE06's gaps for four of those are 0.3 to 1.3 eV wider than the measured ones. A uranyl group also absorbs light from about 2.5 eV (Skrodzki et al., 2018, Sci. Rep. 8, 11629), by an excitation within the group, which a band gap leaves out. The crystal's gap in HSE06 is 3.61 eV.", "In the DFT code's r²SCAN+rVV10, the layer's gap is 2.29 eV with spin–orbit coupling and 2.49 eV without.", "The remaining notes are on the crystal's structure and ground state.", "The ground state's band edges weren't searched for again with spin–orbit coupling, so its gap with that may be too wide."]}, "run_times": {"this_property": ["r²SCAN+rVV10 single point, 24 runs: from 16 s to 30 s (both of those: 64 atoms, 32 k-points) on 16 vCPUs (AMD EPYC), summing to 8.7 min.", "r²SCAN+rVV10 single point, 2 runs (32 atoms, cell with vacuum): 39 s (4 k-points) and 52 s (8 k-points) on 4 vCPUs (AMD EPYC).", "r²SCAN+rVV10 relaxation in a fixed cell, 11 runs: from 29 s (32 atoms, 8 k-points, cell with vacuum, 6 steps) to 92 s (64 atoms, 32 k-points, 13 steps) on 16 vCPUs (AMD EPYC), summing to 9.2 min.", "r²SCAN+rVV10 single point with band energies, 4 runs (32 atoms, cell with vacuum): from 34 s (6 k-points, bands at 30 k-points) to 43 s (8 k-points, bands at 27 k-points) on 16 vCPUs (AMD EPYC), summing to 2.6 min.", "HSE06 single point with band energies (32 atoms, 4 k-points, bands at 1 k-point, cell with vacuum): 6.4 min on 32 vCPUs (AMD EPYC).", "HSE06 single point (64 atoms, 16 k-points): 4.4 min on 32 vCPUs (AMD EPYC).", "r²SCAN+rVV10+SOC single point with band energies, 2 runs (32 atoms, 4 k-points, cell with vacuum): 59 s (with a search for the band edges over many further k-points) and 66 s (bands at 14 k-points) on 16 vCPUs (AMD EPYC).", "Together these used 12 vCPU-hours."]}}